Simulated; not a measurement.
{"formula": "BaCu2Se2", "space_group": "I4/mmm", "property": "relaxed structure and formation energy", "method": {"name": "r²SCAN", "program": "dft", "known_error": "On compounds other than oxides and halides in our tests, it missed measured formation enthalpies by 0.06 eV per atom and volumes by 1.6% on average. Its competing phases and elements may have used any of our builds. Put on one zero, their energies agreed within 0.13 meV per atom in nine of ten, but about one magnetic run in fifty ended in another state."}, "notes": ["A learned potential took the relaxation's first steps, and DFT finished it. No distortion of lower symmetry was looked for, except any that an order of spins or orbitals brings, so the crystal may be unstable against one.", "The hull is built from a list of measured and predicted phases of these elements, in the same method. Most of those were relaxed by a learned potential and then loosely by DFT, which in a few left the potential's cell as it was.", "In our tests the cohesive energies of 22 transition metals missed by 0.4 eV per atom on average, and a compound carries its elements' errors in proportion.", "The formation energy is relative to bcc Ba, fcc Cu and trigonal Se.", "A real form can lie above another if it is made at high pressure or temperature. DFT can also misrank two forms, as r²SCAN puts rutile above anatase, and hcp Co above bcc.", "r²SCAN puts Cu's and Ag's filled d levels too high, so such a compound's gap is typically 0.6 to 1.1 eV too narrow, and can close."], "caution": "Some of these results are doubtful; see the notes after them.", "values": {"formation_energy_eV_per_atom": -1.023, "energy_above_hull_meV_per_atom": 28, "cohesive_energy_eV_per_atom": 4.0, "band_gap_eV": 0.69, "gap_is_direct": true, "least_direct_gap_eV": 0.69, "density_g_per_cm3": 6.52, "volume_Å3_per_atom": 21.5, "magnetic_order": "none", "dimensions_of_bonding": 3, "is_polar": false, "nearest_neighbours_Å": {"Cu–Se": 2.5, "Ba–Se": 3.39}, "neighbours": {"Ba": "8 Se at 3.39 Å [BaSe₈ cube]", "Cu": "4 Se at 2.50 Å and 4 Cu at 2.86 Å [CuSe₄ tetrahedron]", "Se": "4 Cu at 2.50 Å and 4 Ba at 3.39 Å"}, "shortest_distances_of_other_pairs_Å": {"Ba–Cu": 3.87}, "lowest_mixture_of_other_formulas": [{"formula": "Cu3Se2", "space_group": "P-42_1m", "share_of_atoms": 0.5, "formation_energy_eV_per_atom": -0.191, "structure_is_from": "the Materials Project"}, {"formula": "BaSe", "space_group": "Fm-3m", "share_of_atoms": 0.4, "formation_energy_eV_per_atom": -2.389, "structure_is_from": "the Materials Project"}, {"formula": "Cu", "share_of_atoms": 0.1}], "energy_above_that_mixture_meV_per_atom": 28}, "measured": ["Measured at an unlisted temperature: a = 4.040 Å and c = 13.186 Å (Huster and Bronger, Zeitschrift für anorganische und allgemeine Chemie 625, 2033, 1999; COD 1521196). The relaxed volume is 0.1% smaller. In the measured cell, the relaxed fractional coordinates put every atom within 0.01 Å of its measured place.", "Measured on Ba(CuSe)2 (Pnma): band gap 1.8 eV (powder, 295 K, diffuse reflectance).", "Measured on Ba(CuSe)2 (Pnma): band gap 1.63 eV (diffuse reflectance).", "Measured on BaCu2Se2 (Pnma): optical gap 1.8 eV (roughly, at room temperature, by optical transmission and diffuse reflectance, on a polycrystal).", "Measured: volume 21.52 Å³/atom (diffraction)."], "structure": {"cell": {"a": 4.038, "c": 13.185}, "sites": [["Ba", "2a", 0, 0, 0], ["Cu", "4d", 0, 0.5, 0.25], ["Se", "4e", 0, 0, 0.3621]], "relaxed_in": "r²SCAN", "before_relaxation": {"source": "a measured one from the Crystallography Open Database", "space_group": "I4/mmm", "cell": {"a": 4.04, "c": 13.186}, "sites": [["Ba", "2a", 0, 0, 0], ["Cu", "4d", 0, 0.5, 0.25], ["Se", "4e", 0, 0, 0.3614]]}}, "notes_on_the_results": {"notes": ["With a gap as narrow as this crystal's, r²SCAN can put the wrong valley lowest, as it does in Ge.", "Through its 8 Se, Ba shares faces with 4 Ba, edges with 4 Ba and 8 Cu, and corners with 16 Cu. Through its 4 Se, Cu shares edges with 4 Ba and 4 Cu, and corners with 8 Ba and 4 Cu (Cu–Se–Cu 108°).", "Another structure of this formula, a measured one (COD 1521194) in space group Pnma, lies 27 meV per atom below the crystal. That structure has a formation energy of −1.050 eV per atom and 21.6 Å³ per atom, and is listed with 20 atoms in its primitive cell. On its own mesh of k-points, that structure's gap is 1.0 eV in r²SCAN (a full calculation, which looks between those k-points, may find it up to 1 eV narrower, or closed).", "The relaxed crystal is itself among the listed phases, one from the Materials Project, and the Materials Project or the COD lists a sample in its space group.", "No moments survive from a start with parallel spins.", "The band gap is direct, at Γ."]}, "run_times": {"relaxation_and_ground_state": ["r²SCAN single point, 3 runs (5 atoms): from 6 s (512 k-points) to 8 s (400 k-points) on 4 vCPUs (Intel Xeon), summing to 22 s.", "r²SCAN relaxation (5 atoms, 147 k-points, 5 steps): 10 s on 4 vCPUs (Intel Xeon Platinum 8259CL).", "r²SCAN single point with band energies, 2 runs (5 atoms, 243 k-points): 6 s (bands at 3 k-points) and 15 s (bands at 127 k-points) on 4 vCPUs (Intel Xeon 6975P-C).", "Together these used 3.5 vCPU-minutes."]}}